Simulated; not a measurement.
{"formula": "SbAsO4", "space_group": "P2_1/c", "property": "Bader charges", "method": {"name": "r²SCAN, with Bader's analysis of the density", "program": "our DFT code", "known_error": "In our tests on over 100 crystals, our DFT code's and VASP's mean charges of an element differed by 0.01 e in the median, and by about 0.3 e at most, in perchlorates, where our DFT code's match a calculation with all the electrons."}, "notes": ["Sites are numbered by element in the order of the structure's list, and are given only where an element's atoms differ by 0.05 e or more.", "A Bader charge is not an oxidation state: in a salt it's usually smaller, and in an alloy it also counts how the atoms share the space.", "Our own script averages the atoms' charges, and gives any maximum of the density on a bond between two like atoms of a non-metal or metalloid to those atoms.", "The values leave out spin–orbit coupling.", "The remaining notes are on the crystal's structure and ground state.", "The gap in r²SCAN is typically 20 to 30% too narrow, by our tests."], "structure": {"cell": {"a": 6.752, "b": 7.432, "c": 8.122, "beta": 124.78}, "sites": [["Sb", "4e", 0.1761, 0.0916, 0.2933], ["As", "4e", 0.3126, 0.6738, 0.2096], ["O", "4e", 0.1433, 0.6329, 0.6229], ["O", "4e", 0.1434, 0.5236, 0.2366], ["O", "4e", 0.3317, 0.597, 0.0188], ["O", "4e", 0.4035, 0.2044, 0.1038]], "relaxed_in": "r²SCAN", "starting_structure": "a guess, made by putting other elements into another crystal's structure, and relaxing or resizing it with learned potentials"}, "values": {"mean_charges_e": {"Sb": 2.12, "As": 2.82, "O": -1.24}, "charges_of_unlike_sites_e": {"O1": -1.25, "O2": -1.23, "O3": -1.28, "O4": -1.19}, "mean_basin_volumes_Å3": {"Sb": 16.9, "As": 7.9, "O": 14.7}}, "ground_state": {"method": "r²SCAN", "program": "our DFT code", "energy_above_hull_meV_per_atom": 74, "magnetic_order": "none"}, "notes_on_the_results": {"notes": ["The remaining notes are on the crystal's structure and ground state.", "Another structure of this formula, a measured one (COD 9011214) in space group P2_1/m, whose strongest bonds, judged by their lengths, form layers, lies 54 meV per atom below the crystal."]}, "run_times": {"this_property": ["Our DFT code, r²SCAN single point with Bader charges (24 atoms, 120 k-points): 21 s on 16 vCPUs (AMD EPYC)."]}}